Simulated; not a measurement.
{"formula": "NdIr2Si2", "space_group": "I4/mmm", "property": "optical response and colour of a metal", "method": {"name": "r²SCAN", "program": "our DFT code", "known_error": "In our tests on 21 metals, its reflectance near 633 nm missed the measured one by 4 percentage points in the median, but by 19 to 28 in copper, TiN and AuAl₂, and in an earlier test by 38 in VN."}, "notes": ["The spectrum is that of independent particles, without local fields or spin–orbit coupling. The free electrons' damping isn't calculated, but taken as 0.1 eV. The transitions between bands are smeared by 0.1 eV, and their lifetimes, which would smooth peaks and dips, are left out.", "A reflectance is a flat surface's at normal incidence, and the colour is that of its mirror reflection in daylight. They and ε are means over polarisations. The film is free-standing and has that mean ε, and the sunlight is AM1.5G. The sphere is far smaller than the wavelength, and a value for a range is a mean over photon energy.", "The 4f electrons of Nd are held in the core, so every transition from or to them is missing.", "The lowest plasmon is taken as the first energy at which ε₁ rises through zero with an ε₂ under 2, or under 5 if that zero is sharp. The strongest peak of energy loss can lie far higher. Over 8 eV ε₁ often grazes zero, so the plasmon can be many eV wide, and another zero could have counted. Its energy hasn't been tested against measurement.", "The remaining notes are on the crystal's structure and ground state.", "Nd is calculated as trivalent, with its 4f electrons held in the core, so their moment and levels are left out. Its PAW file is pslibrary's, regenerated with an added f projector that was set by agreement with VASP.", "The ground state's values with spin–orbit coupling are our DFT code's without it, plus the changes that VASP finds in r²SCAN, since our DFT code can't add it with our PAW files that hold 4f electrons in the core."], "caution": "The crystal's structure or ground state is in some doubt; see the notes after the results.", "structure": {"cell": {"a": 4.099, "c": 10.158}, "sites": [["Nd", "2a", 0, 0, 0], ["Ir", "4d", 0, 0.5, 0.25], ["Si", "4e", 0, 0, 0.3742]], "relaxed_in": "r²SCAN", "starting_structure": "a calculated one from the Materials Project"}, "values": {"unscreened_plasma_energy_of_free_electrons_eV": 4.4, "least_unscreened_plasma_energy_over_polarisations_eV": 3.74, "polarisation_of_plasmon_and_onset": "along c", "lowest_plasmon_eV": 17.09, "interband_onset_eV": null, "reflectance_percent": {"450 nm": 44, "550 nm": 43, "633 nm": 48, "650 nm": 48}, "permittivity_at_633_nm": {"ε1": 4.3, "ε2": 15}, "interband_ε2": {"0.5 eV": 25, "0.75 eV": 26, "1 eV": 27, "1.25 eV": 23, "1.5 eV": 16, "2 eV": 15, "3 eV": 10, "5 eV": 9.5}, "colour_CIELAB": {"L*": 72, "a*": 5, "b*": 1, "C*": 5}, "sunlight_absorbed_by_an_opaque_piece_percent": 48, "daylight_through_a_10_nm_film_percent": 33, "width_of_hyperbolic_range_eV": 0.0, "absorption_of_a_small_sphere_in_water_um2_per_um3": {"400 to 700 nm": 18, "700 to 1350 nm": 5.6}, "mean_interband_ε2_from_800_to_2500_nm": 24}, "ground_state": {"method": "r²SCAN", "program": "our DFT code", "energy_above_hull_meV_per_atom": 0, "magnetic_order_without_4f_moments": "none"}, "notes_on_the_results": {"notes": ["The free electrons' plasma energy is 4.40 eV (3.7 across c and 5.5 along c). The plasmon is given for light polarised along c, where the crystal conducts best. That polarisation's ε₁ first rises through zero at 2.34 eV, but with an ε₂ of 7.4 that is too damped to count as a plasmon. The lowest zero that is sharp, or has little loss, is the plasmon at 17.09 eV.", "Up to 8 eV, the mean ε₂ of the transitions between bands has a local peak of 28 at 1.0 eV. For light polarised along c, the ε₂ of the transitions between bands is already over 1 at 0.3 eV, the lowest energy that is looked at, so no onset is given. A clear window, in which it stays under 1 just above the plasmon, is looked for only where the plasmon lies under 5 eV.", "At 633 nm, by axis, ε is 8.3 + 18i across c and −3.6 + 8.2i along c. Depending on the polarisation, it reflects 47% across c and 51% along c, a contrast of 4 points.", "The absorption of a small sphere of it in water has no strong, clear peak between 0.5 and 5 eV, but rises to 37 μm² per μm³ by 5 eV. The sphere's plasmon needs ε₁ near −3.5 and a small ε₂.", "From 0.73 eV to 2.34 eV, ε₁ is negative for one polarisation and positive for another, and that is the widest of several such stretches. But to count as hyperbolic it has to be larger in size than ε₂ in both, and no such range is 0.05 eV wide. Within that stretch it comes nearest at 1.84 eV, where ε is 8.7 + 16i across c and −5.4 + 7.6i along c.", "The remaining notes are on the crystal's structure and ground state.", "Learned potentials relaxed some other structures of this formula and put them higher, and DFT didn't calculate them, so one may still be lower."]}, "run_times": {"this_property": ["Our DFT code, r²SCAN single point with independent-particle optics (5 atoms, 864 k-points, 41 empty bands): 3.3 min on 4 vCPUs (AMD EPYC)."]}}